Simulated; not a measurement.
{"formula": "Sr2Zn15In2", "space_group": "R-3m", "property": "orbital make-up of the electronic states", "method": {"name": "r²SCAN, with Löwdin's projections of the states", "program": "our DFT code", "known_error": "In our tests on 61 crystals, our DFT code and VASP agreed within 0.05 eV on a centre and 1 point on a share nine times in ten, but another choice of orbitals often changes a share by 10 to 60% of itself, and typically moves a centre by 0.1 eV, or by 0.3 for an early metal's d and 0.7 for a metal's p."}, "notes": ["Our DFT code projects the states on free atoms' orbitals, made orthogonal by Löwdin's method, and our own script averages over energy, so counts and shares are approximate.", "A shell's centre is the mean energy of the middle 80% of its filled states, over all its element's atoms, and its marks are the means around their 10% and 90% points. Its count includes its share of the bonds, so a formally empty shell has one too.", "In our tests against measurement (in arXiv:1505.05245 and arXiv:2007.11150), r²SCAN put the d states of Zn and Cd 1.6 to 3.2 eV too high.", "Energies are from the Fermi level, and states are counted down to −17 eV. A shell may have gaps between its marks, so its centre is a mean and needn't be a level. Weight in a distant band can pull a mark far out, and the centre too.", "Densities of states are of both spins, and are converged to about 5%, except beside narrow peaks and in dips. Those at the Fermi level are averaged over about 0.1 eV, so beside a steep edge they take in its tail.", "The empty d shell of Sr is projected on for the shares, and not for the counts.", "The d shell of Sr is wide enough to take in part of the neighbours' states, so its weight at the Fermi level can be too high.", "These states are calculated without spin–orbit coupling, which would split In 5p."], "caution": "Some of these results are doubtful; see the notes after them.", "structure": {"cell": {"a": 9.267, "c": 13.363}, "sites": [["Sr", "6c", 0, 0, 0.3429], ["Zn", "9d", 0.5, 0, 0.5], ["Zn", "18f", 0.3003, 0, 0], ["Zn", "18h", 0.1613, 0.8387, 0.4902], ["In", "6c", 0, 0, 0.1046]], "relaxed_in": "r²SCAN", "starting_structure": "a guess, made by putting other elements into a known structure and scaling its cell"}, "values": {"filled_shells": {"Zn 3d": {"electrons_per_atom": 10.0, "centre_eV": -7.71, "lower_mark_eV": -8.3, "upper_mark_eV": -7.2}, "In 5s": {"electrons_per_atom": 1.5, "centre_eV": -6.11, "lower_mark_eV": -9.9, "upper_mark_eV": -2.1}, "In 5p": {"electrons_per_atom": 3.3, "centre_eV": -3.66, "lower_mark_eV": -8.3, "upper_mark_eV": -0.8}}, "states_at_the_fermi_level_per_eV_per_atom": 0.22, "mean_states_per_eV_per_atom_in_ranges_from_the_fermi_level": {"−1.5 to 0 eV": 0.32, "−0.3 to 0 eV": 0.22, "0 to 0.3 eV": 0.19, "0 to 1.5 eV": 0.24}, "shares_at_the_fermi_level_percent": {"Sr 4d": 26, "In 5p": 12, "Zn 3d": 2, "In 5s": 1, "the rest": 59}, "states_at_the_fermi_level_per_eV_per_atom_of_its_element": {"Sr 4d": 0.53, "Zn 3d": 0.005, "In 5s": 0.025, "In 5p": 0.25}}, "ground_state": {"method": "r²SCAN", "program": "our DFT code", "energy_above_hull_meV_per_atom": 86, "magnetic_order": "none"}, "notes_on_the_results": {"notes": ["Within 1.5 eV of the Fermi level the density of states, per eV and atom and averaged over about 0.1 eV, is highest (0.42) at −0.90 eV. Within 1.5 eV of the Fermi level it is lowest (0.18) at +0.20 eV.", "The rest of the states lies in shells that aren't named, such as most elements' outer s, or in no orbital, as between the atoms. At the Fermi level it is so large that the named shells are a poor description. Most metals' empty p shells aren't projected on, so their neighbours' counts and shares take in part of that weight."]}, "run_times": {"this_property": ["Our DFT code, r²SCAN single point with density of states, 2 runs (19 atoms, 5×5×5 k-mesh, 10×10×10 k-mesh for the density of states): 71 to 94 s each on 16 vCPUs (Intel Xeon).", "Of these, the runs added for the analysis of the shells (methods run: r²SCAN) used 19 vCPU-minutes.", "Of these, the runs added for the analysis of the Fermi level (methods run: r²SCAN) used 25 vCPU-minutes.", "A calculation may also rest on runs that weren't added for it."]}}